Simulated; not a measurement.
{"formula": "Pd8Al2Te", "space_group": "C2/m", "property": "electric field gradients and quadrupole couplings", "method": {"name": "r²SCAN", "program": "our DFT code", "known_error": "In our tests on 74 crystals, 83 quadrupole couplings of various elements lay typically 10% from the measured ones, and within 25% four times in five, though small ones can be far off."}, "notes": ["The gradients are for atoms at rest. Vzz is the tensor's principal value of largest size. A coupling is the size of eQVzz/h, for the isotope's tabulated quadrupole moment Q (Stone, IAEA, INDC(NDS)-0833, 2021). A site's number counts its element's sites in the structure's order.", "Spin–orbit coupling is left out, which can move the gradients at and beside Te. In our tests it moved some heavy elements' by next to nothing, and Bi's in Bi₂Se₃ by over half."], "caution": "Some of these results are doubtful; see the notes after them.", "structure": {"cell": {"a": 14.805, "b": 4.024, "c": 6.131, "beta": 108.96}, "sites": [["Pd", "4i", 0.0972, 0, 0.4676], ["Pd", "4i", 0.172, 0, 0.9478], ["Pd", "4i", 0.3036, 0, 0.7065], ["Pd", "4i", 0.4674, 0, 0.2547], ["Al", "4i", 0.3088, 0, 0.3105], ["Te", "2a", 0, 0, 0]], "relaxed_in": "r²SCAN", "starting_structure": "a calculated one from the Alexandria database"}, "values": {"sites": {"Pd1": {"Vzz_1e21_V_per_m2": -2.85, "asymmetry": 0.94, "isotope": "105Pd", "quadrupole_coupling_size_MHz": 45.6, "highest_NQR_line_MHz": 12.2}, "Pd2": {"Vzz_1e21_V_per_m2": -1.77, "asymmetry": 0.16, "isotope": "105Pd", "quadrupole_coupling_size_MHz": 28.2, "highest_NQR_line_MHz": 8.42}, "Pd3": {"Vzz_1e21_V_per_m2": -3.14, "asymmetry": 0.19, "isotope": "105Pd", "quadrupole_coupling_size_MHz": 50.0, "highest_NQR_line_MHz": 14.9}, "Pd4": {"Vzz_1e21_V_per_m2": 6.08, "asymmetry": 0.55, "isotope": "105Pd", "quadrupole_coupling_size_MHz": 96.9, "highest_NQR_line_MHz": 27.6}, "Al": {"Vzz_1e21_V_per_m2": 0.62, "asymmetry": 0.21, "Vzz_axis": "at 48° to its shortest bond (to Pd)", "isotope": "27Al", "quadrupole_coupling_size_MHz": 2.2, "highest_NQR_line_MHz": 0.654}, "Te": {"Vzz_1e21_V_per_m2": 6.01, "asymmetry": 0.65}}}, "ground_state": {"method": "r²SCAN", "program": "our DFT code", "energy_above_hull_meV_per_atom": 18, "magnetic_order": "none"}, "notes_on_the_results": {"notes": ["By Löwdin's projections, Al's p orbital along the axis of Vzz holds 0.69 electrons, and the two across it 0.72 each on average. These counts move charge from anions to cations, so they compare only between sites with like neighbours, and to about 0.03 electron. In our tests an imbalance of under 0.2 electron followed the gradient poorly.", "The gradient at Pd1, Pd2, Pd3 and Pd4 is what is left of large parts that cancel. In our repeats of gradients over 0.3 × 10²¹ V/m² that passed our other checks, our DFT code's and VASP's sizes differed by over a quarter at 3 of 36 sites of Pd and 12 of 55 of Pt.", "At Pd1, Pd2, Pd3, Pd4 and Te, a coarser mesh of k-points may change the gradient by up to a quarter, or by 0.04 × 10²¹ V/m² where it is small.", "Where the asymmetry is near 1, Vzz's sign and axis say little."]}, "run_times": {"this_property": ["Our DFT code, r²SCAN single point with electric field gradients, 2 runs (11 atoms): 15 s (560 k-points) and 25 s (1,280 k-points) on 16 vCPUs (AMD EPYC).", "Our DFT code, r²SCAN single point (11 atoms, 560 k-points): 25 s on 16 vCPUs (AMD EPYC).", "Together these used 17 vCPU-minutes."]}}